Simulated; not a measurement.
{"formula": "Sr3Au2As4", "space_group": "C2/m", "property": "electric field gradients and quadrupole couplings", "method": {"name": "r²SCAN+rVV10", "program": "dft", "known_error": "These runs use's own PAW data, which differ from the ground state's."}, "notes": ["The gradients are for atoms at rest. Vzz is the tensor's principal value of largest size. A coupling is the size of eQVzz/h, for the isotope's tabulated quadrupole moment Q (Stone, IAEA, INDC(NDS)-0833, 2021). A site's number counts its element's sites in the structure's order.", "Spin–orbit coupling is left out, which can move the gradients at and beside Au. In our tests it moved some heavy elements' by next to nothing, and Bi's in Bi₂Se₃ by over half."], "caution": "Some of these results are doubtful; see the notes after them.", "values": {"sites": {"Sr1": {"Vzz_1e21_V_per_m2": -4.59, "asymmetry": 0.26, "isotope": "87Sr", "quadrupole_coupling_size_MHz": 33.9, "highest_NQR_line_MHz": 5.62}, "Sr2": {"Vzz_1e21_V_per_m2": -2.62, "asymmetry": 0.23, "isotope": "87Sr", "quadrupole_coupling_size_MHz": 19.3, "highest_NQR_line_MHz": 3.21}, "Au": {"Vzz_1e21_V_per_m2": 40.5, "asymmetry": 0.51, "Vzz_axis": "at 84° to its shortest bond (to As)", "isotope": "197Au", "quadrupole_coupling_size_MHz": 535, "highest_NQR_line_MHz": 279}, "As1": {"Vzz_1e21_V_per_m2": -16.2, "asymmetry": 0.07, "isotope": "75As", "quadrupole_coupling_size_MHz": 122, "highest_NQR_line_MHz": 61.1}, "As2": {"Vzz_1e21_V_per_m2": -21.7, "asymmetry": 0.98, "isotope": "75As", "quadrupole_coupling_size_MHz": 163, "highest_NQR_line_MHz": 93.6}}}, "structure": {"cell": {"a": 11.587, "b": 4.455, "c": 8.962, "beta": 103.46}, "sites": [["Sr", "2a", 0, 0, 0], ["Sr", "4i", 0.3502, 0, 0.343], ["Au", "4i", 0.37, 0, 0.7302], ["As", "4i", 0.0735, 0, 0.3689], ["As", "4i", 0.2926, 0, 0.9729]], "relaxed_in": "r²SCAN+rVV10", "starting_structure": "a calculated one from the Alexandria database"}, "ground_state": {"method": "r²SCAN+rVV10", "program": "dft", "energy_above_hull_meV_per_atom": 79, "magnetic_order": "none"}, "notes_on_the_results": {"notes": ["By Löwdin's projections in the DFT code, Au's d orbitals hold 9.62 electrons, and dxy + dx²−y² − (dxz + dyz)/2 − dz² is −0.09, with z along the axis of Vzz. These counts move charge from anions to cations, so they compare only between sites with like neighbours, and to about 0.03 electron. A positive imbalance makes Vzz more positive, but uneven p orbitals, which aren't counted, often outweigh it.", "The gradient at Au is less sure than the known error says. Those of linear gold(I) were 11 to 38% too small, and those of square-planar gold(III) up to 1.9 mm/s off, most of all where the measured one is near zero.", "At Sr1, Sr2, As1 and As2, a coarser mesh of k-points may change the gradient by up to a quarter, or by 0.04 × 10²¹ V/m² where it is small.", "Where the asymmetry is near 1, Vzz's sign and axis say little."]}, "run_times": {"this_property": ["r²SCAN+rVV10 single point with electric field gradients (9 atoms, 1,728 k-points): 2.2 min on 16 vCPUs (Intel Xeon).", "r²SCAN+rVV10 single point with electric field gradients on a coarser k-mesh as a check (9 atoms, 800 k-points): 2.6 min on 4 vCPUs (Intel Xeon).", "r²SCAN+rVV10 single point (9 atoms, 450 k-points): 17 s on 16 vCPUs (AMD EPYC).", "Together these used 50 vCPU-minutes."]}}